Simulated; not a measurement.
{"formula": "RbI", "space_group": "Fm-3m", "property": "the optical frequencies, with the atoms that move in each", "method": {"name": "lattice dynamics at Γ, starting from the crystal as relaxed in BLYP", "program": "our DFT code", "run_in": "BLYP", "as_run": ["Our DFT code calculated the vibrations at Γ by perturbation theory in BLYP, for the relaxed crystal."], "in_general": "The harmonic frequencies at the zone centre of the primitive cell are calculated in the ground state's own method and magnetic order, for a metal or an insulator. They leave out the longitudinal shift, anharmonicity and the rest of the zone, so they can't show that a crystal is stable. Against 15 or more crystals' measurements, r²SCAN's and HSE06's highest frequency was typically 2 or 3% off, more if soft. Our DFT code gives the force constants, or VASP the forces on displaced atoms, from which our own scripts take them. The scripts impose the crystal's symmetry and the acoustic sum rule, and find the modes."}, "notes": ["Our DFT code calculated the vibrations at Γ by perturbation theory in BLYP, for the relaxed crystal."], "structure": {"cell": {"a": 7.66}, "sites": [["Rb", "4a", 0, 0, 0], ["I", "4b", 0.5, 0.5, 0.5]], "relaxed_in": "BLYP", "starting_structure": "a measured one from the Crystallography Open Database"}, "values": {"lowest_optical_vibration_at_Γ_in_cm⁻¹": 57, "highest_vibration_at_Γ_without_the_longitudinal_shift_in_cm⁻¹": 57}, "notes_on_the_results": {"notes": ["Optical vibrations at Γ in cm⁻¹: 57 (×3). Its kinetic energy is 60% Rb and 40% I. In a polar crystal these are the transverse frequencies.", "Each element's frequency in cm⁻¹, if one of its atoms moved in every primitive cell, all in step, with the other atoms held, as a root mean square over sites and directions: Rb 44 and I 36. The root mean square of all the frequencies at Γ, with the three acoustic ones as zero, is 41 cm⁻¹."]}, "run_times": {"this_calculation": ["Our DFT code, BLYP DFPT Γ-point phonons with their ground state (2 atoms, 5×5×5 k-mesh): 8 s on 4 vCPUs (Intel Xeon)."]}}